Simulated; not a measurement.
{"formula": "Rb4NaPa3Te8", "space_group": "R-3m", "property": "electric field gradients and quadrupole couplings", "method": {"name": "r²SCAN+rVV10", "program": "dft", "known_error": "In our tests on 74 crystals, none a known magnet or with a U, 83 quadrupole couplings lay typically 10% from the measured ones, but small ones can be far off, and in four salts with nearly degenerate d orbitals Fe's Mössbauer splittings were mostly 1.6 to 3 times too large."}, "notes": ["The gradients are for atoms at rest. Vzz is the tensor's principal value of largest size. A coupling is the size of eQVzz/h, for the isotope's tabulated quadrupole moment Q (Stone, IAEA, INDC(NDS)-0833, 2021). A site's number counts its element's sites in the structure's order.", "Spin–orbit coupling is left out, which can move the gradients at and beside Pa and Te. In our tests it moved some heavy elements' by next to nothing, and Bi's in Bi₂Se₃ by over half.", "The remaining notes are on the crystal's structure and ground state.", "Few compounds of Pa have been made, so a missing competing phase is likelier than usual.", "A partly filled 5f shell has several states in r²SCAN, and a calculation can end in one that is up to 0.1 eV per atom above the lowest, with another gap and another ranking of the magnetic orders.", "r²SCAN+rVV10 can choose the wrong magnetic order, or give one to a crystal that really has none."], "caution": "Some of these results are doubtful; see the notes after them.", "structure": {"cell": {"a": 9.163, "c": 25.26}, "sites": [["Rb", "3a", 0, 0, 0], ["Rb", "9e", 0.5, 0, 0], ["Na", "3b", 0, 0, 0.5], ["Pa", "9d", 0.5, 0, 0.5], ["Te", "6c", 0, 0, 0.2357], ["Te", "18h", 0.1614, 0.8386, 0.0989]], "relaxed_in": "r²SCAN+rVV10", "starting_structure": "a calculated one from the Alexandria database"}, "values": {"sites": {"Rb1": {"Vzz_1e21_V_per_m2": -3.82, "asymmetry": 0.14, "isotope": "87Rb", "quadrupole_coupling_size_MHz": 12.3, "highest_NQR_line_MHz": 6.18}, "Rb2": {"Vzz_1e21_V_per_m2": -3.08, "asymmetry": 0.3, "isotope": "87Rb", "quadrupole_coupling_size_MHz": 9.94, "highest_NQR_line_MHz": 5.04}, "Na": {"Vzz_1e21_V_per_m2": 0.096, "asymmetry": 0.35, "Vzz_axis": "at 66° to its shortest bond (to Te)", "isotope": "23Na", "quadrupole_coupling_size_MHz": 0.242, "highest_NQR_line_MHz": 0.123}, "Pa": {"Vzz_1e21_V_per_m2": null}, "Te1": {"Vzz_1e21_V_per_m2": -2.47, "asymmetry": 0.54}, "Te2": {"Vzz_1e21_V_per_m2": -5.96, "asymmetry": 0.06}}}, "ground_state": {"method": "r²SCAN+rVV10", "program": "dft", "energy_above_hull_meV_per_atom": 22, "magnetic_order": "antiferromagnetic"}, "notes_on_the_results": {"notes": ["In 10²¹ V/m², Vzz comes out as −9.67 (asymmetry 0.98) at Pa. That isn't given as a value, since the f shell may be partly filled, and this calculation can't be relied on for which of its orbitals are filled.", "The gradients are those of the magnetic state, whose order, uneven filling of the orbitals or slight distortion can give a site a gradient or an asymmetry that the structure's symmetry forbids. Where it makes a site's atoms differ, the largest is given. Vzz runs from −9.67 to +5.92 at Pa and from −5.96 to −3.73 at Te2. An NQR line leaves out the hyperfine field of that order, which would split it.", "Where the asymmetry is near 1, Vzz's sign and axis say little.", "The remaining notes are on the crystal's structure and ground state.", "The ground state's moments on protactinium are the spins alone, without the orbital moments that spin–orbit coupling brings. The real moments on protactinium, and their order, may be quite different, or they may vanish.", "In its magnetic order, a distortion strains the crystal by up to 0.5% and shifts atoms by up to 0.05 Å, which is averaged out in the structure that is given.", "The ground state's band edges weren't searched for again with spin–orbit coupling, so its gap with that may be too wide.", "In r²SCAN+rVV10, a gap as narrow as this crystal's is often half the real one, or less."]}, "run_times": {"this_property": ["r²SCAN+rVV10 single point with electric field gradients, with its SCF unconverged (32 atoms, 256 k-points, spin-polarised): 2.2 h on 32 vCPUs (Intel Xeon).", "r²SCAN+rVV10 single point with electric field gradients (32 atoms, 256 k-points, spin-polarised): 2.8 h on 32 vCPUs (Intel Xeon).", "Together these used 160 vCPU-hours."]}}